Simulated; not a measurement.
{"formula": "La4N2Se3", "space_group": "C2/m", "property": "relaxed structure and formation energy", "method": {"name": "r²SCAN+rVV10", "program": "dft"}, "notes": ["A learned potential took the relaxation's first steps, and DFT finished it. No distortion of lower symmetry was looked for, except any that an order of spins or orbitals brings, so the crystal may be unstable against one.", "The hull is built from a list of measured and predicted phases of these elements, in the same method. Most of those were relaxed by a learned potential and then loosely by DFT, which in a few left the potential's cell as it was.", "A label such as La1 counts that element's sites, in the structure's order.", "The formation energy is relative to double hcp La, N₂ molecules and trigonal Se.", "The gap in r²SCAN+rVV10 is typically 20 to 30% too narrow, by our tests."], "structure": {"cell": {"a": 13.732, "b": 4.157, "c": 9.704, "beta": 124.32}, "sites": [["La", "4i", 0.1131, 0, 0.3967], ["La", "4i", 0.3086, 0, 0.8698], ["N", "4i", 0.3084, 0, 0.6423], ["Se", "2a", 0, 0, 0], ["Se", "4i", 0.384, 0, 0.2664]], "relaxed_in": "r²SCAN+rVV10", "before_relaxation": {"source": "a guess, made by putting other elements into another crystal's structure, and relaxing or resizing it with learned potentials", "space_group": "C2/m", "cell": {"a": 13.902, "b": 4.19, "c": 10.109, "beta": 126.84}, "sites": [["La", "4i", 0.1125, 0, 0.3818], ["La", "4i", 0.3042, 0, 0.8643], ["N", "4i", 0.3028, 0, 0.6415], ["Se", "2a", 0, 0, 0], ["Se", "4i", 0.387, 0, 0.2481]]}}, "values": {"formation_energy_eV_per_atom": -2.141, "energy_above_hull_meV_per_atom": 20, "cohesive_energy_eV_per_atom": 5.99, "band_gap_eV": 1.45, "gap_is_direct": false, "least_direct_gap_eV": 1.66, "density_g_per_cm3": 5.96, "volume_Å3_per_atom": 25.42, "magnetic_order": "none", "dimensions_of_bonding": 3, "is_polar": false, "nearest_neighbours_Å": {"La–N": 2.21, "La–Se": 3.01}, "neighbours": {"La1": "3 N (1 at 2.38 and 2 at 2.47 Å), 5 Se (1 at 3.24, 2 at 3.37 and 2 at 3.86 Å) and 3 La (2 at 3.74 and 1 at 3.79 Å) [1 more Se at 4.55 Å]", "La2": "1 N at 2.21 Å and 5 Se (2 at 3.01, 2 at 3.02 and 1 at 3.38 Å) [LaNSe₅ octahedron, uneven bonds, angles 84 to 97°]", "N": "4 La (1 at 2.21, 1 at 2.38 and 2 at 2.47 Å)", "Se1": "6 La (4 at 3.01 and 2 at 3.24 Å)", "Se2": "7 La (5 at 3.02 to 3.38 and 2 at 3.86 Å)"}, "lowest_mixture_of_other_formulas": [{"formula": "La3NSe3", "space_group": "Pnma", "share_of_atoms": 0.778, "formation_energy_eV_per_atom": -2.241, "structure_is_by_analogy": true}, {"formula": "LaN", "space_group": "I4mm", "share_of_atoms": 0.222, "formation_energy_eV_per_atom": -1.593, "structure_is_from": "our own calculations"}], "energy_above_that_mixture_meV_per_atom": -44}, "notes_on_the_results": {"notes": ["Through its 3 N and 5 Se, La1 shares faces with 4 La, edges with 9 La, and corners with 7 La. Through its 1 N and 5 Se, La2 shares a face with 1 La, edges with 10 La, and corners with 8 La (La–Se–La 109 to 180°).", "The crystal lies 20 meV per atom above another structure of this formula, one built by analogy with a form of Ce₄N₂Se₃, in space group Pnma. That structure has a formation energy of −2.160 eV per atom and 25.1 Å³ per atom, and is listed with 36 atoms in its primitive cell. On its own mesh of k-points, that structure's gap is 1.9 eV in r²SCAN+rVV10.", "The LaN in the mixture lies 10 meV per atom below a measured form, which is in space group Fm-3m (COD 1537959).", "Another structure of this formula, one from the Materials Project in space group C2/c, lies 18 meV per atom below the crystal.", "No moments survive from a start with parallel spins.", "The band gap is indirect, from Γ to the zone-boundary point k = (1, 0, 0). The least direct gap lies at the zone-boundary point k = (1, 0, −0.5). Here k is in the reciprocal axes of the conventional cell."], "on_the_method": {"known_error": "On compounds with a large volume per atom in our tests, it missed measured formation enthalpies by 0.06 eV per atom and volumes by 1.7% on average. Its competing phases and elements may have used any of our builds. Put on one zero, their energies agreed within 0.13 meV per atom in nine of ten, but about one magnetic run in fifty ended in another state."}}, "run_times": {"relaxation_and_ground_state": ["The learned potential PET-MAD, first guess at the structure, which DFT may not use (9 atoms): 12 s on 4 vCPUs (AMD EPYC).", "r²SCAN+rVV10 single point (9 atoms, 48 k-points, spin-polarised): 28 s on 4 vCPUs (AMD EPYC).", "r²SCAN+rVV10 single point (9 atoms, 200 k-points): 9 s on 16 vCPUs (AMD EPYC).", "r²SCAN+rVV10 relaxation (9 atoms, 48 k-points, 9 steps): 15 s on 16 vCPUs (AMD EPYC).", "r²SCAN+rVV10 single point with band energies (9 atoms, 48 k-points, bands at 89 k-points): 10 s on 16 vCPUs (AMD EPYC).", "r²SCAN+rVV10 single point with band energies (9 atoms, 48 k-points, bands at 40 k-points): 14 s on 4 vCPUs (AMD EPYC).", "Together these used 13 vCPU-minutes."]}}